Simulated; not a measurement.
{"formula": "NaTlSO4", "space_group": "P31c", "property": "effective masses", "method": {"name": "r²SCAN without spin–orbit coupling or phonons, as the bare bands' conductivity masses, averaged over each edge's carriers at 300 K", "program": "The DFT code and BoltzTraP2 26.3.1"}, "notes": ["A carrier's mass is the harmonic mean over directions.", "The distance to the next band is the least at one k-point, among the states within 0.1 eV of the edge.", "Spin–orbit coupling on its heavy atoms can change the masses markedly.", "Coordinates of k are in the reciprocal axes of the conventional cell.", "The remaining notes are on the crystal's structure and ground state.", "The gap in r²SCAN is typically 20 to 30% too narrow, by our tests.", "With spin–orbit coupling a gap in r²SCAN is usually too narrow, so it needn't be nearer the real one than the gap without."], "caution": "Some of these results are doubtful; see the notes after them.", "values": {"electron_mass_mₑ": 0.88, "electron_masses_by_direction_mₑ": {"in the ab plane": 0.82, "along c": 1.0}, "electron_density_of_states_mass_mₑ": 1.8, "effective_density_of_conduction_states_at_300_K_per_cm3": 6e+19, "conduction_bottom_at": "M", "distance_to_the_next_conduction_band_eV": 0.55, "hole_mass_mₑ": 4.0, "hole_masses_by_direction_mₑ": {"in the ab plane": 10, "along c": 1.8}, "hole_density_of_states_mass_mₑ": 7.8, "effective_density_of_valence_states_at_300_K_per_cm3": 5.4e+20, "valence_top_at": "near k = (0.65, −0.31, 0.08)", "distance_to_the_next_valence_band_eV": 0.12}, "structure": {"cell": {"a": 5.42, "c": 9.541}, "sites": [["Na", "2b", "1/3", "2/3", 0], ["Tl", "2a", 0, 0, 0.2212], ["S", "2b", "1/3", "2/3", 0.3866], ["O", "2b", "1/3", "2/3", 0.2309], ["O", "6c", 0.0979, 0.3895, 0.4373]], "relaxed_in": "r²SCAN", "starting_structure": "a calculated one, made by putting other elements into a structure from the Materials Project or the Crystallography Open Database and relaxing it with the learned potential PET-OMat"}, "ground_state": {"method": "r²SCAN", "program": "dft", "energy_above_hull_meV_per_atom": 27, "magnetic_order": "none"}, "notes_on_the_results": {"on_the_method": {"known_error": "We have no test on bands as narrow as its holes', whose masses depend strongly on the functional, and whose real carriers often hop as small polarons."}}, "run_times": {"this_property": ["r²SCAN single point with band energies, 2 runs (14 atoms, 48 k-points): 10 s (bands at 1 k-point) and 14 s (bands at 40 k-points) on 4 vCPUs (Intel Xeon).", "r²SCAN single point with band energies, 4 runs (14 atoms, 48 k-points): from 10 s (bands at 151 k-points) to 33 s (bands at 320 k-points) on 16 vCPUs, summing to 73 s.", "BoltzTraP2, band interpolation and Boltzmann transport (14 atoms, 8 bands, 345 irreducible k-points): 6 s on 4 vCPUs (AMD EPYC).", "Together these used 21 vCPU-minutes."]}}